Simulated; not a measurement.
{"formula": "Dy3NSe3", "space_group": "Pnma", "property": "elastic stiffness", "method": {"name": "r²SCAN, from the stresses under strains of about 1% with the atoms relaxed, at 0 K", "program": "our DFT code", "known_error": "In our tests of r²SCAN on semiconductors and insulators without moments, the bulk modulus was typically 6% from the measured one (167 crystals), and the shear modulus 4%, mostly too high (57)."}, "notes": ["The constants are the independent ones, in Voigt's notation, with x along a and y in the plane of a and b.", "The first three moduli are a polycrystal's, as Hill's means of Reuss's and Voigt's bounds, and they give the sound speeds and the Debye temperature. The hydrostatic bulk modulus is a single crystal's, in the limit of zero pressure. The minimum conductivity is Cahill's estimate of what vibrations alone would carry in the same solid fully disordered, at high temperature, and isn't the crystal's.", "An elastically stable crystal can still have unstable vibrations.", "With 4f held in the core, any softening from those electrons' order or their response to a strain is left out. In our tests on 19 such crystals of trivalent lanthanides, eight of them elements, the bulk modulus was typically 4% from the measured one.", "The remaining notes are on the crystal's structure and ground state.", "A real form can lie above another if it is made at high pressure or temperature. DFT can also misrank two forms, as r²SCAN puts rutile above anatase, and hcp Co above bcc.", "Dy is calculated as trivalent, with its 4f electrons held in the core, so their moment and levels are left out. Its PAW file is pslibrary's, regenerated with an added f projector that was set by agreement with VASP.", "The gap in r²SCAN is typically 20 to 30% too narrow, by our tests."], "caution": "The crystal's structure or ground state is in some doubt; see the notes after the results.", "structure": {"cell": {"a": 12.515, "b": 3.93, "c": 13.151}, "sites": [["Dy", "4c", 0.0449, 0.25, 0.1496], ["Dy", "4c", 0.0602, 0.25, 0.6337], ["Dy", "4c", 0.2008, 0.25, 0.8566], ["N", "4c", 0.0336, 0.25, 0.7967], ["Se", "4c", 0.0981, 0.25, 0.3988], ["Se", "4c", 0.2777, 0.25, 0.1868], ["Se", "4c", 0.3711, 0.25, 0.4927]], "relaxed_in": "r²SCAN", "starting_structure": "a calculated one from the Materials Project"}, "values": {"bulk_modulus_GPa": 65.3, "shear_modulus_GPa": 32.4, "young_modulus_GPa": 83.4, "poisson_ratio": 0.29, "elastically_stable": true, "elastic_constants_GPa": {"C11": 107, "C12": 35.8, "C13": 44.6, "C22": 139, "C23": 45.5, "C33": 94.4, "C44": 43.2, "C55": 40.5, "C66": 17.4}, "density_g_per_cm3": 7.58, "hydrostatic_bulk_modulus_GPa": 64.8, "bulk_modulus_bounds_GPa": [64.8, 65.8], "shear_modulus_bounds_GPa": [30.3, 34.5], "universal_anisotropy_index": 0.72, "bulk_over_shear_modulus": 2.02, "young_moduli_along_x_y_z_GPa": [84.2, 115, 68.5], "linear_compressibilities_along_x_y_z_per_TPa": [5.52, 3.74, 6.18], "longitudinal_sound_speed_km_per_s": 3.78, "transverse_sound_speed_km_per_s": 2.07, "mean_sound_speed_km_per_s": 2.31, "debye_temperature_K": 241, "minimum_lattice_thermal_conductivity_W_per_m_K": 0.54}, "ground_state": {"method": "r²SCAN", "program": "our DFT code", "energy_above_hull_meV_per_atom": 12, "magnetic_order_without_4f_moments": "none"}, "notes_on_the_results": {"notes": ["The remaining notes are on the crystal's structure and ground state.", "The crystal lies 12 meV per atom above another structure of this formula, one built by analogy with a form of Ho₃NSe₃, in space group C2/c."]}, "run_times": {"this_property": ["Our DFT code, r²SCAN relaxation in a fixed cell for the elastic constants, 7 runs (28 atoms, 32 k-points): from 58 s (3 steps) to 1.9 min (6 steps) on 16 vCPUs (Intel Xeon), summing to 9.8 min."]}}